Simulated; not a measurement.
{"formula": "GeSb3Te6", "space_group": "P2_1/m", "property": "Mössbauer parameters", "of": {"nucleus": "121Sb"}, "method": {"name": "r²SCAN+rVV10", "program": "dft", "known_error": "In our tests its isomer shifts missed 16 measured ones by 0.5 mm/s on average, and its quadrupole couplings missed 83 measured ones of various elements, three of them Sb's, by 10% in the median."}, "notes": ["The parameters are for atoms at rest. Velocities are for the γ ray of 37.13 keV. The coupling is eQVzz, for the ground level's tabulated quadrupole moment Q of −543 mb (Stone, IAEA, INDC(NDS)-0833, 2021). A site's number counts its element's sites in the structure's order.", "The isomer shift is against InSb, from the density at the nucleus by a straight line that is fitted to the measured shifts of 16 sites. In our tests that line put InSb itself at +0.47 mm/s, and not at zero. How well it ranks similar crystals hasn't been tested.", "Spin–orbit coupling is left out, which can move the gradients at and beside Sb and Te. In our tests it moved some heavy elements' by next to nothing, and Bi's in Bi₂Se₃ by over half.", "Where the asymmetry is near 1, the signs and Vzz's axis say little."], "values": {"sites": {"Sb1": {"isomer_shift_mm_per_s": -5.81, "quadrupole_coupling_mm_per_s": 1.91, "Vzz_1e21_V_per_m2": -4.37, "asymmetry": 0.94, "Vzz_axis": "along b"}, "Sb2": {"isomer_shift_mm_per_s": -5.25, "quadrupole_coupling_mm_per_s": -2.08, "Vzz_1e21_V_per_m2": 4.75, "asymmetry": 0.26, "Vzz_axis": "at 78° to its shortest bond (to Te)"}, "Sb3": {"isomer_shift_mm_per_s": -4.79, "quadrupole_coupling_mm_per_s": 3.78, "Vzz_1e21_V_per_m2": -8.63, "asymmetry": 0.52, "Vzz_axis": "at 31° to its shortest bond (to Te)"}}, "mean_isomer_shift_mm_per_s": -5.29}, "structure": {"cell": {"a": 12.851, "b": 4.112, "c": 13.24, "beta": 110.5}, "sites": [["Ge", "2e", 0.187, 0.25, 0.4662], ["Sb", "2e", 0.3519, 0.25, 0.9396], ["Sb", "2e", 0.5866, 0.25, 0.6403], ["Sb", "2e", 0.9431, 0.25, 0.1901], ["Te", "2e", 0.1305, 0.25, 0.9787], ["Te", "2e", 0.233, 0.25, 0.2806], ["Te", "2e", 0.5617, 0.25, 0.8828], ["Te", "2e", 0.6067, 0.25, 0.4313], ["Te", "2e", 0.7446, 0.25, 0.2392], ["Te", "2e", 0.9716, 0.25, 0.6059]], "relaxed_in": "r²SCAN+rVV10", "starting_structure": "a calculated one from the Alexandria database"}, "ground_state": {"method": "r²SCAN+rVV10", "program": "dft", "energy_above_hull_meV_per_atom": 65, "magnetic_order": "none"}, "notes_on_the_results": {"notes": ["By Löwdin's projections, Sb1's valence shell holds 1.91 s and 2.73 p electrons, of which the p orbital along the axis of Vzz holds 0.94 electrons, and the two across it 0.90 each on average; Sb2's valence shell holds 1.88 s and 2.78 p electrons, of which the p orbital along the axis of Vzz holds 0.91 electrons, and the two across it 0.94 each on average; Sb3's valence shell holds 1.88 s and 2.81 p electrons, of which the p orbital along the axis of Vzz holds 0.99 electrons, and the two across it 0.91 each on average. These counts move charge from anions to cations, so they compare only between sites with like neighbours, and to about 0.03 electron. In our tests an imbalance of under 0.2 electron followed the gradient poorly. In a few test crystals an s electron was worth about −19 mm/s of shift, and a p electron +1."]}, "run_times": {"this_property": ["r²SCAN+rVV10 single point with electric field gradients, 2 runs (20 atoms): 33 s (140 k-points) and 59 s (300 k-points) on 16 vCPUs (AMD EPYC).", "r²SCAN+rVV10 single point (20 atoms, 140 k-points): 54 s on 16 vCPUs (AMD EPYC).", "Together these used 39 vCPU-minutes."]}}